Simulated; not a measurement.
{"material": "amorphous Al₅₇Si₂₀B₁₆Sr₇ oxide", "nominal_atomic_percent": {"Al": 22.22, "B": 6.24, "O": 61.01, "Si": 7.8, "Sr": 2.73}, "how_its_cells_were_made": "The learned potential PET-MAD-S 1.6 cooled 6 melts of about 100 atoms (starting temperature 3700 to 4500 K) at 100 to 120 K/ps, with its pressure corrected to DFT's, to 45% of their starting temperature, and then to 300 K in a few ps. VASP, in r²SCAN+rVV10 without spin, then relaxed each glass's atoms and volume at 0 K. Springs kept the hot anions from pairing. So fast a quench leaves more disorder than a real glass has, and the composition may really crystallise or unmix.", "cell": "Number 6 of 6. One cell's values scatter about the glass's.", "atoms_in_the_cell": {"Al": 22, "B": 6, "O": 60, "Si": 8, "Sr": 2}, "structure": {"method": "A learned potential's quench, last relaxed in r²SCAN+rVV10 by our DFT code.", "cubic_cell_side_angstrom": 10.719, "positions_angstrom": {"Al": [[10.19, 1.12, 3.78], [7.37, 6.64, 5.38], [8.89, 2.83, 9.88], [5.52, 2.98, 7.13], [8.54, 1.48, 7.24], [5.18, 9.63, 9.31], [6.96, 4.95, 9.25], [7.76, 6.84, 1.74], [5.46, 1.8, 9.82], [3.69, 4.12, 9.69], [4.22, 0.12, 1.43], [4.28, 6.64, 10.11], [8.01, 10.72, 10.03], [1.15, 1.99, 8.13], [9.22, 4.92, 0.69], [6.05, 3.87, 1.07], [6.59, 10.55, 6.63], [8.92, 7.5, 9.58], [1.14, 6.29, 10.44], [9.55, 9.44, 5.85], [6.14, 7.58, 7.85], [1.41, 5.59, 5.6]], "B": [[4.99, 0.14, 4.39], [4.03, 4.22, 4.88], [5.36, 8.22, 1.07], [8.63, 7.62, 3.78], [0.8, 3.67, 9.83], [7.91, 4.3, 6.65]], "O": [[6.3, 9.33, 7.81], [7.45, 6.77, 8.79], [10.4, 1.79, 6.99], [8.66, 4.55, 9.63], [4.97, 0.06, 3.03], [7.18, 5.23, 1.15], [0.02, 7.1, 9.2], [2.93, 4.83, 5.33], [10.01, 10.24, 4.42], [10.64, 2.75, 9.38], [4.89, 9.43, 0.51], [0.35, 4.4, 6.42], [8.31, 5.39, 6.05], [9.04, 3.03, 0.94], [6.32, 0.25, 9.66], [4.98, 3.67, 5.68], [4.87, 7.87, 9.06], [2.75, 5.83, 9.89], [1.47, 6.78, 6.86], [2.26, 2.04, 6.71], [2.06, 3.38, 9.33], [8.14, 0.61, 0.95], [6.58, 1.54, 7.08], [6.03, 10.22, 5.02], [0.37, 4.71, 10.58], [8.37, 10.59, 6.53], [1.91, 8.65, 8.65], [0.83, 6.3, 4.08], [8.59, 8.05, 5.1], [9.07, 8.16, 2.65], [3.87, 10.5, 8.64], [8.98, 6.74, 0.42], [6.87, 4.18, 7.57], [2.53, 10.49, 1.82], [2.67, 2.36, 2.33], [9.99, 5.22, 2.25], [1.79, 0.78, 4.27], [2.28, 10.18, 6.54], [1.0, 7.02, 1.33], [5.99, 7.01, 6.25], [4.26, 4.13, 3.47], [4.15, 0.85, 5.22], [6.63, 2.62, 2.1], [4.2, 4.05, 0.88], [8.63, 3.13, 6.39], [10.56, 2.66, 4.48], [0.32, 0.95, 2.23], [6.64, 3.15, 10.19], [5.19, 5.25, 9.51], [4.45, 1.45, 0.42], [1.35, 0.45, 8.89], [8.57, 1.36, 9.01], [6.63, 8.2, 1.55], [4.57, 2.84, 8.64], [8.55, 1.49, 3.28], [10.33, 8.69, 7.18], [7.65, 6.61, 3.6], [1.98, 4.83, 2.17], [4.58, 7.13, 1.02], [8.83, 9.21, 9.94]], "Si": [[0.77, 7.79, 7.83], [8.09, 2.02, 1.84], [0.73, 5.85, 2.54], [10.33, 3.1, 5.96], [2.37, 10.16, 8.2], [3.25, 3.86, 2.26], [1.88, 1.0, 2.64], [2.59, 0.83, 5.7]], "Sr": [[0.11, 9.34, 1.21], [7.43, 10.06, 3.05]]}}, "density": {"method": "The volume that VASP's r²SCAN+rVV10 gave after the learned potential's quench.", "known_error": "It was 4% from the measured density (root mean square) in 45 oxide glasses and dense films.", "g_per_cm3": 2.72}, "thermal_conductivity": {"method": "Calculated by the harmonic theory of Allen and Feldman, in r²SCAN+rVV10 without spin, by our plane-wave PAW DFT code. That relaxed the cell's atoms again at its volume, to 0.003 eV/Å, and found its force constants by perturbation theory, at 500 eV and Γ. They were interpolated to 4×4×4 wavevectors, with the long-ranged forces of the Born charges. A mode's diffusivity sums its couplings to the others by the heat flux, and we gave that sum's delta function a Gaussian's standard deviation of 1.5 meV, which is four spacings of the lower half of the modes. The modes have Bose–Einstein statistics, and the structure is frozen at every temperature. Anharmonicity, the long free paths of sound waves, any electrons' heat and a film's interfaces are left out.", "known_error": "It usually reads low, and it failed its check on films. For about 55 bulk oxide glasses at room temperature, it gave a median 0.8 of the measured value, and 0.65 to 1.1 for eight in ten. About a quarter of those were measured as diffusivities, which we multiplied by our own heat capacities. For 19 oxide and nitride films the median was 0.8 too, but that range was 0.5 to 1.6, and it predicted the changes between one laboratory's films no better than assuming none. In–Zn and In–Ga–Zn oxides read 0.45 to 0.75, and no oxide of Hf or Zr could be checked. Other temperatures are nearly unchecked, and the cold values can be much lower still, as Si₃N₄'s was at 100 K.", "at_300_k_w_per_m_k": 0.962, "along_x_y_and_z_at_300_k_w_per_m_k": [0.909, 1.03, 0.952], "by_temperature_w_per_m_k": {"100 K": 0.437, "150 K": 0.638, "200 K": 0.783, "250 K": 0.887, "300 K": 0.962, "400 K": 1.06, "500 K": 1.12, "600 K": 1.15}}, "dielectric_response": {"method": "Perturbation theory in r²SCAN+rVV10 by our DFT code, on a shifted 2×2×2 mesh, with the ions' part from the harmonic modes at Γ. One soft mode can dominate that part in a cell.", "known_error": "These weren't themselves checked against measurements. In 356 oxide cells both constants were a median 2% above those of a method in VASP, whose static constant erred by about 25% against measured oxides. That one was 1.6 to 1.8 times too high for five of nine films with much La or Zr, and only 0.4 to 0.6 of the four highest measured constants, those of Nb₂O₅, SrTa₂O₆, LaLuO₃ and a bismuth borate.", "electronic_dielectric_constant": 2.48, "static_dielectric_constant": 6.46, "mean_born_charges_e": {"Al": 2.71, "B": 2.1, "O": -1.7, "Si": 3.13, "Sr": 2.44}}, "run_times": ["r²SCAN+rVV10 relaxation, perturbation theory with a field and Allen–Feldman sums in our DFT code (98 atoms): 368 s on 16 vCPUs (AMD EPYC)."]}